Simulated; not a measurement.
{"formula": "PaHBr6", "space_group": "P-1", "property": "orbital make-up of the electronic states", "method": {"name": "r²SCAN+rVV10, with Löwdin's projections of the states", "program": "our DFT code", "known_error": "In our tests on 61 crystals, our DFT code and VASP agreed within 0.05 eV on a centre and 1 point on a share nine times in ten, but another choice of orbitals often changes a share by 10 to 60% of itself, and typically moves a centre by 0.1 eV, or by 0.3 for an early metal's d and 0.7 for a metal's p."}, "notes": ["Our DFT code projects the states on free atoms' orbitals, made orthogonal by Löwdin's method, and our own script averages over energy, so counts and shares are approximate.", "A shell's centre is the mean energy of the middle 80% of its filled states, over all its element's atoms, and its marks are the means around their 10% and 90% points. Its count includes its share of the bonds, so a formally empty shell has one too.", "Energies are from the valence-band top, and states are counted down to −12 eV, or −17 for Pa 6d and Br 4p. A shell may have gaps between its marks, so its centre is a mean and needn't be a level. Weight in a distant band can pull a mark far out, and the centre too.", "In reality the 5f states of Pa are much changed by spin–orbit coupling and by correlation, which are left out, so their figures are only a rough guide.", "The shares of the highest filled and the lowest empty state are means over any states that are degenerate with them. Those within 0.3 eV can differ, since a flatter band nearby can outweigh that state.", "The rest of the states lies in shells that aren't named, such as most elements' outer s, or in no orbital, as between the atoms. Most metals' empty p shells aren't projected on, so their neighbours' counts and shares take in part of that weight.", "The d shell of Pa is wide enough to take in part of the neighbours' states, so its weight in the filled states can be too high.", "These states are calculated without spin–orbit coupling, which would split Br 4p.", "The remaining notes are on the crystal's structure and ground state.", "Few compounds of Pa have been made, so a missing competing phase is likelier than usual.", "Where empty 5f levels set the gap, that in r²SCAN+rVV10 can be far narrower than a hybrid functional's, and we haven't tested it against measurement.", "With spin–orbit coupling a gap in r²SCAN+rVV10 is usually too narrow, so it needn't be nearer the real one than the gap without."], "caution": "The crystal's structure or ground state is in some doubt; see the notes after the results.", "structure": {"cell": {"a": 6.769, "b": 6.909, "c": 7.349, "alpha": 86.94, "beta": 117.77, "gamma": 121.42}, "sites": [["Pa", "1a", 0, 0, 0], ["H", "1c", 0, 0.5, 0], ["Br", "2i", 0.1478, 0.4215, 0.2227], ["Br", "2i", 0.1496, 0.2316, 0.7385], ["Br", "2i", 0.4942, 0.1003, 0.2539]], "relaxed_in": "r²SCAN+rVV10", "starting_structure": "a calculated one from the Alexandria database"}, "values": {"filled_shells": {"Pa 6d": {"electrons_per_atom": 2.6, "centre_eV": null, "lower_mark_eV": null, "upper_mark_eV": -1.2}, "Pa 5f": {"electrons_per_atom": 1.6, "centre_eV": -0.97, "lower_mark_eV": -1.7, "upper_mark_eV": -0.6}, "H 1s": {"electrons_per_atom": 0.6, "centre_eV": -5.35, "lower_mark_eV": -5.5, "upper_mark_eV": -5.0}, "Br 4p": {"electrons_per_atom": 5.1, "centre_eV": -1.45, "lower_mark_eV": -3.0, "upper_mark_eV": -0.4}}, "shares_within_0.3_eV_of_the_valence_band_top_percent": {"Br 4p": 98, "Pa 5f": 1}, "shares_within_0.3_eV_of_the_conduction_band_bottom_percent": {"Pa 5f": 94, "Br 4p": 5, "the rest": 1}, "shares_of_the_highest_filled_state_percent": {"Br 4p": 99}, "shares_of_the_lowest_empty_state_percent": {"Pa 5f": 100}}, "ground_state": {"method": "r²SCAN+rVV10", "program": "our DFT code", "energy_above_hull_meV_per_atom": 13, "magnetic_order": "none"}, "notes_on_the_results": {"notes": ["Part of Pa 6d lies far down, among the s bands, which pull its lower mark down to −13.7 eV, and can pull its centre too, which comes out at −3.89 eV, so neither is given as a value.", "The remaining notes are on the crystal's structure and ground state.", "The crystal's relaxation moved far from the starting structure."]}, "run_times": {"this_property": ["Our DFT code, r²SCAN+rVV10 single point with density of states (8 atoms, 100 k-points, 990-point k-mesh for the density of states): 36 s on 16 vCPUs (Intel Xeon)."]}}